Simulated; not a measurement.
{"formula": "WPt5", "space_group": "Cmmm", "property": "plasma frequency and Fermi velocity", "method": {"name": "r²SCAN", "program": "The DFT code and BoltzTraP2 26.3.1", "known_error": "In our tests on 28 metals, its plasma frequencies missed the measured ones by 13% in the median and were mostly too high, most of all in the magnets Fe and FeSn, at 1.7 and 2.6 times the measured."}, "notes": ["BoltzTraP2 interpolated the bands from 961 irreducible k-points. The sums over the Fermi surface are at 300 K, without spin–orbit coupling. The plasma frequency is Drude's, unscreened. All electrons are taken to have one mean free path λ, which isn't calculated. Correlations that make electrons heavier are left out."], "structure": {"cell": {"a": 3.917, "b": 11.777, "c": 3.985}, "sites": [["W", "2a", 0, 0, 0], ["Pt", "2c", 0.5, 0, 0.5], ["Pt", "4i", 0, 0.3425, 0], ["Pt", "4j", 0, 0.1629, 0.5]], "relaxed_in": "r²SCAN", "starting_structure": "a calculated one from the Alexandria database"}, "values": {"plasma_frequency_eV": 3.98, "rms_fermi_velocity_1e5_m_per_s": 3.39, "resistivity_times_mean_free_path_1e-16_ohm_m2": 11.8, "lowest_plasma_frequency_eV": 3.38, "highest_plasma_frequency_eV": 4.39, "resistivity_times_mean_free_path_along_best_axis_1e-16_ohm_m2": 9.63, "resistivity_times_mean_free_path_along_worst_axis_1e-16_ohm_m2": 16.5}, "ground_state": {"method": "r²SCAN", "program": "dft", "energy_above_hull_meV_per_atom": 47, "magnetic_order": "none"}, "notes_on_the_results": {"notes": ["The plasma frequency is 4.39 eV along c, 4.09 along a and 3.38 along b, with a root mean square of 3.98. On their own k-mesh, these sums have 0.81 states per eV and atom at the Fermi level.", "The resistivity times λ is 9.63 × 10⁻¹⁶ Ω m² along c, 11.2 along a and 16.5 along b, with a harmonic mean of 11.8."]}, "run_times": {"this_property": ["r²SCAN single point with band energies, 4 runs (6 atoms, 480 k-points): from 14 s to 27 s (both of those: bands at 320 k-points) on 4 vCPUs (AMD EPYC), summing to 82 s.", "r²SCAN single point with band energies (6 atoms, 480 k-points, bands at 961 k-points): 11 s on 16 vCPUs (AMD EPYC).", "BoltzTraP2, band interpolation and Boltzmann transport, 3 runs (6 atoms, 7 bands): from 5 s (149 irreducible k-points) to 10 s (961 irreducible k-points) on 4 vCPUs (AMD EPYC), summing to 22 s.", "Together these used 9.9 vCPU-minutes."]}}